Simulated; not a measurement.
{"formula": "TiB2", "space_group": "P6/mmm", "property": "surface energy and work function", "of": {"face": "(0 0 0 1)", "terminations": ["Ti, with 2 B at 1.61 Å beneath it as cut", "2 B, with Ti at 1.61 Å beneath it as cut"]}, "method": {"name": "r²SCAN on a slab", "program": "dft", "known_error": "In our r²SCAN tests, work functions were 0.2 eV too low on average and up to 0.7 (37 faces of 16 crystals), and five elements' mean surface energies within 21% of measurement; compounds' are untested."}, "notes": ["The surface stress is rough: in our test on one face of a metal, it went from 0.8 to 1.9 N/m with the mesh and the thickness.", "The cut breaks 75.7 Ti–B (2.38 Å) and 12.6 Ti–Ti (3.22 Å) bonds per nm², for the two new faces together.", "The slab's two sides differ, so its energy and stress are their means, and any pair of numbers is in the order of the terminations.", "The slab is bare and stoichiometric. A learned potential (PET-OMat) chose its cut and starting positions, from which r²SCAN relaxed it, with its middle held. A reconstruction may have been missed, and no other thickness was tried."], "values": {"mean_surface_energy_J_per_m2": 4.42, "work_function_eV": [4.82, 6.21], "mean_tensile_surface_stress_averaged_over_directions_N_per_m": 0.9, "outer_atoms_move_out_from_slab_middle_A": [{"Ti": -0.06}, {"B": -0.06}]}, "measured": ["Measured on TiB2 (P6/mmm): work function 4.1 eV (298 K).", "Measured on TiB2 (P6/mmm): work function 3.95 eV (Richardson constant A = 35 A/cm2/K2, thermionic emission).", "Measured on TiB2 (P6/mmm): work function 3.95 eV (probably effective work function, thermionic emission).", "Measured on TiB2 (P6/mmm): work function 4.19 eV.", "Measured on TiB2 (P6/mmm): work function 4.08 eV (extrapolated to 0 K from linear high-temperature dependence)."], "structure": {"cell": {"a": 3.025, "c": 3.222}, "sites": [["Ti", "1a", 0, 0, 0], ["B", "2d", "1/3", "2/3", 0.5]], "relaxed_in": "r²SCAN", "starting_structure": "a measured one from the Crystallography Open Database", "slab": {"atoms": 15, "thickness_A": 16.1, "surface_cell": {"a": 3.02, "b": 3.02, "gamma": 120.0}}}, "ground_state": {"method": "r²SCAN", "program": "dft", "energy_above_hull_meV_per_atom": 0, "magnetic_order": "none"}, "run_times": {"this_property": ["The learned potential PET-OMat, first guess at the structure, which DFT may not use (3 atoms): 10 s on 4 vCPUs (AMD EPYC).", "The learned potential PET-OMat, screening and relaxations of candidate slabs, 3 runs (at most 112 atoms): from 20 s (1 face) to 96 s (12 faces) on 16 vCPUs (AMD EPYC), summing to 2.3 min.", "r²SCAN relaxation in a fixed cell, 3 runs (cell with vacuum): from 18 s (15 atoms, 144 k-points, 4 steps) to 55 s (36 atoms, 72 k-points, 5 steps) on 16 vCPUs (AMD EPYC), summing to 1.9 min.", "r²SCAN single point, 2 runs (cell with vacuum): 13 s (24 atoms, 324 k-points) and 19 s (36 atoms, 162 k-points) on 16 vCPUs (AMD EPYC).", "r²SCAN single point, 4 runs: from 2 s (3 atoms, 6,804 k-points) to 27 s (3 atoms, 10,368 k-points) on 4 vCPUs (AMD EPYC), summing to 60 s.", "Together these used 80 vCPU-minutes.", "These runs were for 3 cuts of its faces together."]}}